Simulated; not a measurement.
{"material": "amorphous Si₇₃C₂₇ at 2.199 g/cm³", "nominal_atomic_percent": {"C": 27.0, "Si": 73.0}, "how_its_cells_were_made": "Learned potentials (NEPs) cooled 6 melts of about 100 atoms (starting temperature 2800 to 3400 K) at 6.2 to 110 K/ps, at the stated density. Of several coolings of each, the amorphous one of lowest energy was annealed by the learned potential PET-MAD. The amorphous ones were 6 from the NEP fitted to PBEsol. VASP, in r²SCAN+rVV10 without spin, then relaxed each glass's atoms at 0 K. Springs hindered gas molecules from forming while it was hot. The density is an input. So fast a quench leaves far more dangling bonds than a real film has, and the composition may really crystallise or unmix.", "cell": "Number 2 of 6. One cell's values scatter about the glass's.", "atoms_in_the_cell": {"C": 27, "Si": 73}, "structure": {"method": "A learned potential's quench, last relaxed in r²SCAN+rVV10 by our DFT code.", "cubic_cell_side_angstrom": 12.149, "positions_angstrom": {"C": [[2.7, 10.75, 11.23], [3.43, 7.2, 2.54], [5.28, 11.99, 4.3], [3.75, 7.97, 9.04], [7.74, 0.76, 1.36], [3.85, 10.44, 2.02], [2.1, 9.49, 4.46], [12.02, 2.58, 11.42], [3.59, 7.28, 6.05], [6.35, 6.44, 1.21], [4.13, 10.21, 7.0], [6.2, 7.92, 6.92], [7.28, 10.72, 6.25], [5.47, 11.63, 11.81], [8.15, 8.11, 11.79], [8.99, 8.86, 8.49], [5.12, 9.23, 4.33], [8.3, 3.65, 7.09], [1.31, 8.04, 0.13], [4.39, 3.98, 2.13], [8.01, 10.85, 11.14], [6.89, 9.89, 1.88], [1.25, 8.87, 7.42], [4.54, 4.53, 11.4], [6.12, 9.3, 9.63], [5.81, 6.04, 4.29], [4.65, 8.55, 0.02]], "Si": [[3.15, 7.48, 0.68], [11.83, 11.37, 11.77], [11.19, 7.57, 4.8], [10.61, 3.67, 11.05], [11.36, 12.14, 7.7], [7.93, 9.1, 10.17], [8.21, 0.97, 3.11], [8.53, 11.3, 4.72], [11.98, 11.61, 3.73], [7.62, 11.81, 7.88], [2.93, 5.35, 11.82], [6.39, 11.13, 10.17], [4.53, 2.94, 3.72], [5.11, 3.24, 0.45], [9.02, 6.41, 11.55], [3.49, 9.02, 3.3], [7.48, 2.39, 0.48], [5.42, 10.63, 5.61], [4.95, 4.65, 5.36], [5.07, 8.97, 8.08], [1.8, 11.35, 4.97], [4.27, 0.98, 12.14], [0.07, 7.35, 6.99], [8.42, 2.73, 10.41], [5.27, 7.63, 5.24], [2.74, 5.67, 5.51], [4.16, 10.32, 0.14], [9.68, 10.73, 8.54], [12.11, 8.0, 1.52], [9.23, 4.05, 0.94], [0.51, 2.64, 1.05], [6.42, 2.95, 6.25], [7.73, 5.88, 4.23], [1.45, 5.28, 7.49], [3.15, 11.5, 8.05], [5.02, 5.93, 2.5], [0.62, 0.28, 1.63], [3.6, 6.5, 7.84], [9.91, 2.37, 4.06], [2.11, 5.92, 3.23], [8.81, 7.92, 4.81], [8.45, 9.49, 2.99], [10.98, 6.05, 10.36], [5.48, 10.49, 2.99], [0.31, 9.26, 3.67], [1.28, 9.61, 11.13], [7.84, 8.88, 6.81], [6.44, 8.28, 0.78], [2.73, 0.25, 10.44], [6.29, 1.46, 4.27], [5.8, 5.81, 11.35], [0.37, 1.08, 10.45], [5.0, 7.95, 10.46], [9.5, 8.21, 1.19], [8.19, 5.36, 7.99], [1.87, 8.35, 9.17], [1.06, 10.8, 7.28], [8.5, 3.82, 5.25], [7.88, 2.12, 8.12], [1.13, 6.69, 10.81], [11.06, 3.83, 2.46], [11.91, 6.13, 3.02], [2.46, 4.17, 1.67], [9.71, 11.34, 10.79], [3.57, 0.69, 4.06], [8.13, 6.06, 1.83], [10.51, 0.4, 5.35], [7.69, 4.97, 10.28], [6.01, 6.15, 7.52], [2.99, 12.14, 1.87], [7.13, 11.36, 0.62], [2.7, 8.89, 6.17], [10.09, 7.19, 8.35]]}}, "density": {"method": "It's an input.", "g_per_cm3": 2.2}, "pressure": {"method": "The static pressure at that density, in r²SCAN+rVV10 by our DFT code.", "known_error": "It was within 1.5 GPa of VASP's in 19 films. It depends on the quench, and isn't a prediction of a deposited film's stress.", "gpa": -7.0}, "thermal_conductivity": {"method": "Calculated by the harmonic theory of Allen and Feldman, in r²SCAN+rVV10 without spin, by our plane-wave PAW DFT code. That relaxed the cell's atoms again at its volume, to 0.003 eV/Å, and found its force constants by perturbation theory, at 500 eV and the k-point (¼, ¼, ¼). They were interpolated to 4×4×4 wavevectors. The long-ranged forces of the Born charges are left out in this cell, where the filled and empty levels at that k-point, which may be a defect's, lie within 0.5 eV, and the levels there are smeared by 0.05 eV. A mode's diffusivity sums its couplings to the others by the heat flux, and we gave that sum's delta function a Gaussian's standard deviation of 1.2 meV, which is four spacings of the lower half of the modes. The modes have Bose–Einstein statistics, and the structure is frozen at every temperature. Anharmonicity, the long free paths of sound waves, any electrons' heat and a film's interfaces are left out.", "known_error": "It failed its check, and can read far too low. For 17 films of silicon nitride, silicon and carbon at room temperature, it gave a median 0.7 of the measured value, and 0.4 to 1.0 for eight in ten. It told them apart no better than one constant does. Hydrogenated silicon came out at a third of the measured value, and a bulk diamond-like carbon at under a tenth. Three carbon films read 0.8 to 1.5 at room temperature, and 0.4 to 0.9 at 100 K.", "cautions": ["Some of these results are doubtful; see the notes after them."], "at_300_k_w_per_m_k": 0.67, "along_x_y_and_z_at_300_k_w_per_m_k": [0.639, 0.63, 0.741], "by_temperature_w_per_m_k": {"100 K": 0.357, "150 K": 0.499, "200 K": 0.585, "250 K": 0.637, "300 K": 0.67, "400 K": 0.708, "500 K": 0.727, "600 K": 0.738}, "notes_on_the_results": {"cautions": ["In this cell, halving or doubling the Gaussian changes the value at 100 K by 13%."]}}, "notes_on_the_results": {"remarks": ["The cells that count have small voids, as 4% of their volume lies over 2.5 Å from any atom."]}, "run_times": ["r²SCAN+rVV10 relaxation, perturbation theory and Allen–Feldman sums in our DFT code (100 atoms): 711 s on 16 vCPUs (AMD EPYC)."]}